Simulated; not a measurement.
{"formula": "Sr2RhF8", "space_group": "C2/m", "property": "electric field gradients and quadrupole couplings", "method": {"name": "r²SCAN", "program": "dft", "known_error": "In our tests on 74 crystals, none a known magnet or with a U, 83 quadrupole couplings lay typically 10% from the measured ones, but small ones can be far off, and in four salts with nearly degenerate d orbitals Fe's Mössbauer splittings were mostly 1.6 to 3 times too large."}, "notes": ["The gradients are for atoms at rest. Vzz is the tensor's principal value of largest size. A coupling is the size of eQVzz/h, for the isotope's tabulated quadrupole moment Q (Stone, IAEA, INDC(NDS)-0833, 2021). A site's number counts its element's sites in the structure's order.", "The gradients are those of the magnetic state, whose order, uneven filling of the orbitals or slight distortion can give a site a gradient or an asymmetry that the structure's symmetry forbids. Where it makes a site's atoms differ, the largest is given. An NQR line leaves out the hyperfine field of that order, which would split it.", "The remaining notes are on the crystal's structure and ground state.", "r²SCAN can choose the wrong magnetic order, or give one to a crystal that really has none."], "caution": "The crystal's structure or ground state is in some doubt; see the notes after the results.", "structure": {"cell": {"a": 10.079, "b": 7.609, "c": 4.692, "beta": 110.11}, "sites": [["Sr", "4i", 0.3386, 0, 0.6388], ["Rh", "2a", 0, 0, 0], ["F", "4i", 0.1143, 0, 0.758], ["F", "4i", 0.4088, 0, 0.1903], ["F", "8j", 0.1264, 0.1749, 0.2542]], "relaxed_in": "r²SCAN", "starting_structure": "a calculated one from the Alexandria database"}, "values": {"sites": {"Sr": {"Vzz_1e21_V_per_m2": 6.8, "asymmetry": 0.17, "Vzz_axis": "along b (towards a neighbouring F)", "isotope": "87Sr", "quadrupole_coupling_size_MHz": 50.1, "highest_NQR_line_MHz": 8.34}, "Rh": {"Vzz_1e21_V_per_m2": -21.1, "asymmetry": 0.5}, "F1": {"Vzz_1e21_V_per_m2": 16.5, "asymmetry": 0.53}, "F2": {"Vzz_1e21_V_per_m2": 1.1, "asymmetry": 0.45}, "F3": {"Vzz_1e21_V_per_m2": 17.0, "asymmetry": 0.06}}}, "ground_state": {"method": "r²SCAN", "program": "dft", "energy_above_hull_meV_per_atom": 19, "magnetic_order": "antiferromagnetic"}, "notes_on_the_results": {"notes": ["The remaining notes are on the crystal's structure and ground state.", "Without a U, the gap in r²SCAN of a compound with moments on an open d shell can be several times too narrow.", "The ground state leaves out spin–orbit coupling, which is strong on Rh, and can change or remove the moments, and with them the order and any gap."]}, "run_times": {"this_property": ["r²SCAN single point with electric field gradients (22 atoms, 128 k-points, spin-polarised): 27 s on 16 vCPUs (AMD EPYC)."]}}